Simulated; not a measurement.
{"formula": "Ta2CoP", "space_group": "P2_1/m", "property": "magnetocrystalline anisotropy and orbital moments", "method": {"name": "r²SCAN with spin–orbit coupling, in the projected form, by second variation, summed by tetrahedra", "program": "dft", "known_error": "On 20 ferromagnetic metals in our tests, given their measured structures and orders, it had the measured easy direction for 16 and the anisotropy constant within a factor of two for 10, but another order can reverse its sign. r²SCAN has no unique form for spins that can tilt. On 60 random magnets with small cells, in the DFT code but with smearing, older PAW data and coarser k-meshes, the spin–orbit part in its multicollinear form, which we trust less, differed from the projected form's by a median of 21%, and had the other sign for 6. In the projected form, second variation came within 10% of self-consistent runs for 56 of the 58 of those that had both."}, "notes": ["With so heavy an element, second variation can be a third off a self-consistent result.", "The anisotropy is for 0 K, and includes the dipolar energy. We haven't tested the orbital moments against measurements.", "An element's sites are numbered as they come in the structure.", "The remaining notes are on the crystal's structure and ground state.", "r²SCAN puts the magnetic metals Cr, Fe and Co too low in energy beside many of their compounds, so one that has been made can seem unstable, most of all where that element is among its competing phases."], "caution": "The crystal's structure or ground state is in some doubt; see the notes after the results.", "structure": {"cell": {"a": 4.935, "b": 3.489, "c": 7.046, "beta": 110.25}, "sites": [["Ta", "2e", 0.2248, 0.25, 0.4257], ["Ta", "2e", 0.7273, 0.25, 0.9258], ["Co", "2e", 0.1456, 0.25, 0.7921], ["P", "2e", 0.6425, 0.25, 0.2869]], "relaxed_in": "r²SCAN", "starting_structure": "a calculated one, made by putting other elements into a structure from the Materials Project or the Crystallography Open Database and relaxing it with the learned potential PET-OMat"}, "values": {"anisotropy_constant_MJ_per_m3": 0.3, "anisotropy_energy_meV_per_magnetic_atom": 0.11, "easy_axis": "b", "hard_axis": "[−0.94 0 1]", "direction_is_clear_of_the_k_point_error": true, "spin_magnetisation_T": 0.1, "orbital_moments_μB": {"spins along b": {"Ta2": -0.008, "Co": 0.047}, "spins along [1 0 0.57]": {"Ta2": -0.015, "Co": 0.041}}}, "ground_state": {"method": "r²SCAN", "program": "dft", "energy_above_hull_meV_per_atom": 21, "magnetic_order": "ferromagnetic", "kind_of_order_is_decided_in_this_method": false}, "notes_on_the_results": {"notes": ["Spin–orbit coupling is added to the collinear state by second variation. In r²SCAN the spin moments within atomic spheres are Ta2 0.03, Co 0.42 μB.", "The easiest direction is b. Spins along [1 0 0.57] cost 0.107 meV per magnetic atom more, and along [−0.94 0 1], the hardest, 0.282. The barrier between the first two is K = 0.300 MJ/m³, to within about 0.084 from the k-points and how they are summed.", "In meV per magnetic atom, the energy along [1 0 0.57] less that along b is made of +0.103 from spin–orbit coupling in second variation with smearing, +0.003 from removing the smearing and +0.000 from the dipolar fields between the atoms (without a sample's shape). Half the change in each element's spin–orbit energy is Ta +0.079, Co +0.032, P +0.000. That splits what two elements cause together equally between them, and would add up to the first part if second order were exact.", "Orbital moments are means over a site's atoms, projected on orthogonalised (Löwdin) atomic orbitals, in second variation, and positive where parallel to the atom's spin.", "The anisotropy field 2|K|/M would be 7.8 T and the hardness 6.38, but no field, magnetic hardness or energy product is given as a value where μ₀M is under 0.2 T.", "The dipolar part is summed over the spin density of the run without spin–orbit coupling. It leaves out each atom's field on itself, taking an atom to be all the points that lie nearest to it.", "In its projected form, r²SCAN sees the spin density only along the direction that is being tested, so a tilt of the spins away from that direction has no exchange field.", "The finest k-mesh has 2,592 points. The directions' energies are summed on it by tetrahedra, which have no smearing but converge more slowly with the k-mesh. The density, the spin and orbital moments and the elements' shares have a Gaussian smearing of 0.1 eV. The PAW data and the cutoff, of 561 eV, are the defaults of the DFT code.", "The remaining notes are on the crystal's structure and ground state.", "The magnetic order is undecided, since the lowest states are too close to rank with confidence. DFT often gives a metal weak moments that the real one lacks, so this one's may not be real."]}, "run_times": {"this_property": ["r²SCAN single point (8 atoms, 324 k-points, spin-polarised): 77 s on 4 vCPUs (Intel Xeon).", "NumPy and SciPy, dipolar sum over the spin density: 7 s on 4 vCPUs (Intel Xeon).", "r²SCAN single point with force-theorem magnetic anisotropy, continued from the converged state (8 atoms, 324 k-points, 2,592-point k-mesh for the non-self-consistent bands, spin-polarised): 16 min on 4 vCPUs (Intel Xeon).", "Together these used 70 vCPU-minutes."]}}